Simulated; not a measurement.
{"formula": "Gd3UO4Br4", "space_group": "Amm2", "property": "effective masses", "method": {"name": "r²SCAN+rVV10 without spin–orbit coupling or phonons, as the bare bands' conductivity masses, averaged over each edge's carriers at 300 K", "program": "The DFT code and BoltzTraP2 26.3.1"}, "notes": ["The layers lie in the ab plane.", "A carrier's mass is the harmonic mean over directions.", "The distance to the next band is the least at one k-point, among the states within 0.1 eV of the edge.", "The moments are held in their order, which a real crystal may have lost at 300 K. Another order, even of nearly the same energy, can halve or double a heavy mass.", "Values are capped at 50 mₑ. A heavier mass is only rough, and the interpolation's noise can make it far too light.", "In reality an actinide's 5f bands are much changed by spin–orbit coupling and by correlation, which are left out, so the figures for any edge that is made of them are only a rough guide.", "The remaining notes are on the crystal's structure and ground state.", "A partly filled 5f shell has several states in r²SCAN, and a calculation can end in one that is up to 0.1 eV per atom above the lowest, with another gap and another ranking of the magnetic orders.", "The ground state's moments on uranium are the spins alone, without the orbital moments that spin–orbit coupling brings. The real moments on uranium, and their order, may be quite different, or they may vanish.", "r²SCAN puts the filled 5f levels of uranium too high and the empty ones too low, so the real gap may be much wider than r²SCAN's, as it was by 1.5 to 2 eV in our tests of three dioxides.", "The ground state's two gaps alone don't show whether spin–orbit coupling has inverted the bands.", "With spin–orbit coupling a gap in r²SCAN+rVV10 is usually too narrow, unless the bands are inverted, so it needn't be nearer the real one than the gap without.", "r²SCAN+rVV10 can choose the wrong magnetic order, or give one to a crystal that really has none."], "caution": "Some of these results are doubtful; see the notes after them.", "structure": {"cell": {"a": 3.898, "b": 7.866, "c": 15.803}, "sites": [["Gd", "2a", 0, 0, 0], ["Gd", "4e", 0.5, 0.2492, 0.1461], ["U", "2a", 0, 0, 0.4922], ["O", "2b", 0.5, 0, 0.0747], ["O", "2b", 0.5, 0, 0.5715], ["O", "4d", 0, 0.2511, 0.5731], ["Br", "2a", 0, 0, 0.2477], ["Br", "2a", 0, 0, 0.7428], ["Br", "4e", 0.5, 0.2386, 0.899]], "relaxed_in": "r²SCAN+rVV10", "starting_structure": "a calculated one, made by putting other elements into a structure from the Materials Project or the Crystallography Open Database and relaxing it with the learned potential PET-OMat"}, "values": {"electron_mass_mₑ": 42, "electron_masses_by_direction_mₑ": {"along b": 27, "along a": 40, "along c": "over 50"}, "electron_mass_within_layers_mₑ": 32, "electron_density_of_states_mass_mₑ": 15, "effective_density_of_conduction_states_at_300_K_per_cm3": 1.4e+21, "distance_to_the_next_conduction_band_of_its_spin_eV": 0.0, "hole_mass_mₑ": 10, "hole_masses_by_direction_mₑ": {"along b": 5.2, "along a": 9.4, "along c": "over 50"}, "hole_mass_within_layers_mₑ": 6.7, "hole_density_of_states_mass_mₑ": 9.2, "effective_density_of_valence_states_at_300_K_per_cm3": 7e+20, "distance_to_the_next_valence_band_of_its_spin_eV": 0.05}, "ground_state": {"method": "r²SCAN+rVV10", "program": "dft", "energy_above_hull_meV_per_atom": 1, "magnetic_order": "antiferromagnetic"}, "notes_on_the_results": {"notes": ["Electrons: 27.1 mₑ along b, 40.3 along a and 97 along c, with a harmonic mean of 41.6. Within the layers the mass runs from 27.1 mₑ along b to 40.3 along a, with a harmonic mean of 32.4. Their density-of-states mass, with all bands and valleys, is 14.5 mₑ. At the edge's own wavevector, the next band of its spin lies 0.04 eV higher. Among the states within 0.1 eV of the edge, that vertical distance falls to zero.", "Holes: 5.23 mₑ along b, 9.38 along a and 460 along c, with a harmonic mean of 10.0. Within the layers the mass runs from 5.23 mₑ along b to 9.38 along a, with a harmonic mean of 6.72. Their density-of-states mass, with all bands and valleys, is 9.20 mₑ. At the edge's own wavevector, the next band of its spin lies 0.15 eV lower. Among the states within 0.1 eV of the edge, that vertical distance falls to about 0.05 eV.", "The gap of these bands, 0.76 eV, is well under HSE06's, 2.13, so their edges may be other states than the real ones, or have other shapes.", "The magnetic cell is twice as large as the crystal's primitive cell. That folds the bands, so the next band can be the same one, brought from another wavevector.", "The remaining notes are on the crystal's structure and ground state.", "In rougher runs, whose k-points may differ, another magnetic order has nearly the lowest one's energy, and a gap in r²SCAN+rVV10 that is about 0.4 eV narrower."], "on_the_method": {"known_error": "We have no test on magnets or on bands as narrow as its electrons' and holes', whose masses depend strongly on the functional, and whose real carriers often hop as small polarons."}}, "run_times": {"this_property": ["r²SCAN+rVV10 single point with band energies, 5 runs (24 atoms, 96 k-points, spin-polarised): from 7.9 min (bands at 1 k-point) to 27 min (bands at 320 k-points) on 16 vCPUs, summing to 71 min.", "BoltzTraP2, band interpolation and Boltzmann transport (24 atoms, 48 bands, 185 irreducible k-points): 12 s on 4 vCPUs (AMD EPYC).", "Together these used 19 vCPU-hours."]}}